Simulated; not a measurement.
{"formula": "Ta2RuAu", "space_group": "I4/mmm", "property": "optical response and colour of a metal", "method": {"name": "r²SCAN", "program": "dft", "known_error": "In our tests on 21 metals, its reflectance near 633 nm missed the measured one by 4 percentage points in the median, but by 19 to 28 in copper, TiN and AuAl₂, and in an earlier test by 38 in VN."}, "notes": ["The spectrum is that of independent particles, without local fields or spin–orbit coupling. The free electrons' damping isn't calculated, but taken as 0.1 eV. The transitions between bands are smeared by 0.1 eV, and their lifetimes, which would smooth peaks and dips, are left out.", "A reflectance is a flat surface's at normal incidence, and the colour is that of its mirror reflection in daylight. They and ε are means over polarisations. The film is free-standing and has that mean ε, and the sunlight is AM1.5G. The sphere is far smaller than the wavelength, and a value for a range is a mean over photon energy.", "r²SCAN puts the filled d bands of Au too high, so any transitions from them begin too low, in a true metal by some tenths of an eV.", "The lowest plasmon is taken as the first energy at which ε₁ rises through zero with an ε₂ under 2, or under 5 if that zero is sharp. The strongest peak of energy loss can lie far higher. Over 8 eV ε₁ often grazes zero, so the plasmon can be many eV wide, and another zero could have counted. Its energy hasn't been tested against measurement."], "values": {"unscreened_plasma_energy_of_free_electrons_eV": 6.12, "least_unscreened_plasma_energy_over_polarisations_eV": 5.81, "polarisation_of_plasmon_and_onset": "none, as they are those of the mean ε", "lowest_plasmon_eV": 14.49, "interband_onset_eV": null, "reflectance_percent": {"450 nm": 56, "550 nm": 63, "633 nm": 62, "650 nm": 62}, "permittivity_at_633_nm": {"ε1": 0.71, "ε2": 34}, "interband_ε2": {"0.5 eV": 27, "0.75 eV": 37, "1 eV": 21, "1.25 eV": 23, "1.5 eV": 26, "2 eV": 33, "3 eV": 16, "5 eV": 9.3}, "colour_CIELAB": {"L*": 83, "a*": -2, "b*": 5, "C*": 5}, "sunlight_absorbed_by_an_opaque_piece_percent": 38, "daylight_through_a_10_nm_film_percent": 14, "width_of_hyperbolic_range_eV": 0.0, "absorption_of_a_small_sphere_in_water_um2_per_um3": {"400 to 700 nm": 12, "700 to 1350 nm": 4.6}, "mean_interband_ε2_from_800_to_2500_nm": 27}, "structure": {"cell": {"a": 4.035, "c": 8}, "sites": [["Ta", "4d", 0, 0.5, 0.25], ["Ru", "2a", 0, 0, 0], ["Au", "2b", 0, 0, 0.5]], "relaxed_in": "r²SCAN", "starting_structure": "a calculated one from the Alexandria database"}, "ground_state": {"method": "r²SCAN", "program": "dft", "energy_above_hull_meV_per_atom": 91, "magnetic_order": "none"}, "notes_on_the_results": {"notes": ["The free electrons' plasma energy is 6.12 eV (6.3 across c and 5.8 along c). The mean ε₁ first rises through zero at 1.22 eV, but with an ε₂ of 25 that is too damped to count as a plasmon. The lowest zero that is sharp, or has little loss, is the plasmon at 14.49 eV.", "Up to 8 eV, the mean ε₂ of the transitions between bands has local peaks of 35 at 1.8 eV and 13 at 5.5 eV. It is already over 1 at 0.3 eV, the lowest energy that is looked at, so no onset is given. A clear window, in which it stays under 1 just above the plasmon, is looked for only where the plasmon lies under 5 eV.", "At 633 nm, by axis, ε is 3.2 + 36i across c and −4.2 + 30i along c.", "The absorption of a small sphere of it in water has no strong, clear peak between 0.5 and 5 eV, but rises to 52 μm² per μm³ by 5 eV. The sphere's plasmon needs ε₁ near −3.5 and a small ε₂.", "From 3.08 eV to 5.53 eV, ε₁ is negative for one polarisation and positive for another, and that is the widest of several such stretches. But to count as hyperbolic it has to be larger in size than ε₂ in both, and no such range is 0.05 eV wide. Within that stretch it comes nearest at 5.03 eV, where ε is −3.2 + 9.0i across c and 3.7 + 10i along c."]}, "run_times": {"this_property": ["r²SCAN single point with independent-particle optics (4 atoms, 972 k-points, 486-point k-mesh for the optics, 68 bands, k·p interpolation between the k-points): 28 s on 4 vCPUs (AMD EPYC)."]}}